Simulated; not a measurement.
{"material": "amorphous B₀.₉Mg₀.₁O₀.₈₈N₀.₃₈ on Ge", "family": "amorphous insulators on silicon, germanium and other cubic channels", "design": {"channel": "Ge", "host": "B", "guest": "Mg", "share": 0.1, "nitrogen": 0.3}, "what": "one periodic stack of amorphous B₀.₉Mg₀.₁O₀.₈₈N₀.₃₈ and Ge(001), with two interfaces", "formula": "Mg8B69Ge88N33O78", "method": "A stack is periodic, with two abrupt interfaces on Ge(001), and has no native oxide, interlayer, hydrogen or fixed charge. The insulator has just enough extra anions to take the electrons of the faces' cut bonds. The insulator was melted and quenched between the faces by the learned potential PET-MAD, with every mass set to 25 u, under restraints that keep the channel whole, its back bonds free of anions, the anions apart and the film unpolarised. Then r²SCAN relaxed it for up to about eight steps at one k-point, with the channel's inner planes held, and lined up the two sides by the potentials at their atoms. The insulator's edges are medians over 6 cells of the glass alone, which PET-MAD quenched and r²SCAN relaxed. They are from PBE0 with 1/ε∞ of exact exchange, in one snapshot of PET-MAD's zero-point and 300 K vibrations. The channel's edges are HSE06's at r²SCAN's lattice, with the valence edge raised as spin–orbit coupling raises r²SCAN's. The code is our DFT code, but for the channel's lattice and spin–orbit shift and the glass's ε∞, which are VASP's.", "check_against_measurements": {"summary": "This method failed its check, against internal photoemission from one group on 12 channels and photoemission from seven groups on silicon. Between channels, a change in the insulator's conduction edge over the channel's valence edge was 0.68 eV off (root mean square), where 0.5 was allowed and predicting no change gives 0.70. A change of insulator was 0.69 eV off for electrons, against 0.64, and 0.87 for holes, against 0.92. Without silica, both were about twice as far off as predicting no change. Against internal photoemission, the conduction edges of insulators other than silica lay 0.5 eV too low on silicon, on average, and 0.5 eV too high on germanium. Barriers for holes were 0.7 eV too high on average, and Al₂O₃'s and HfO₂'s on silicon 0.9 to 2.3 eV too high. Nine of the alloy channels weren't compared, SiGe among them. The channel's gap, which the barrier for electrons subtracts, is unchecked, as are the density, the permittivity and the bonds.", "properties": {}}, "caveats": ["The potential feels no long-range field, and it sets where the ions near the interface end up, and so the interface's dipole. Melting eight pairs again in r²SCAN moved their mean barriers by up to 0.7 eV, and the standard errors leave that out.", "A stack has a gap if r²SCAN gives it over 0.3 eV at its one k-point. The others are averaged in, and the mean is unsound if they are the majority.", "By our own rule, a cell is partly crystallised if its cations' strongest Bragg peak is over half a perfect crystal's. Glassy ones have 0.15 to 0.4 of it, and some lie between.", "The hybrid's gaps of these glasses can miss those of real films by about 2 eV either way. Silica's is 9.9 eV against a measured 8.9 (Afanas'ev and Stesmans, 2000)."], "this_stack": {"electron_barrier_ev": null, "hole_barrier_ev": null, "r2scan_gap_at_one_k_point_ev": 0.024}, "mean_of_all_stacks": {"electron_barrier_ev": null, "hole_barrier_ev": null, "percent_with_a_gap": 0.0}, "partly_crystallised": false, "strongest_bragg_peak_of_the_cations": 0.209, "mean_atom_of_the_channel_faces": {"bonds_to_insulator_anions": 1.75, "bonds_to_insulator_cations": 0.062, "bonds_along_the_face": 0.125, "share_with_under_four_bonds": 0.125}, "largest_force_left_ev_angstrom": 0.145, "quench_ps": 14.1, "structure_from_learned_potential": {"lattice_angstrom": [[11.361, 0.0, 0.0], [0.0, 11.361, 0.0], [0.0, 0.0, 35.807]], "sites_fractional": [["Ge", 0.9992, 0.998, 0.3884], ["Ge", 0.2336, 0.2193, 0.387], ["Ge", 0.0242, 0.5085, 0.4143], ["Ge", 0.2481, 0.719, 0.4016], ["Ge", 0.5182, 0.0145, 0.3915], ["Ge", 0.7418, 0.2114, 0.3978], ["Ge", 0.4894, 0.4935, 0.3962], ["Ge", 0.7847, 0.7899, 0.3971], ["Ge", 0.1156, 0.3831, 0.3596], ["Ge", 0.378, 0.1133, 0.3505], ["Ge", 0.1329, 0.8579, 0.3589], ["Ge", 0.3863, 0.6354, 0.3552], ["Ge", 0.6268, 0.3652, 0.3605], ["Ge", 0.8779, 0.1292, 0.3515], ["Ge", 0.6353, 0.8753, 0.355], ["Ge", 0.891, 0.6198, 0.3652], ["Ge", 0.0048, 0.2583, 0.3164], ["Ge", 0.246, 0.9889, 0.3165], ["Ge", 0.996, 0.7455, 0.3189], ["Ge", 0.2526, 0.5009, 0.3189], ["Ge", 0.5013, 0.2517, 0.3167], ["Ge", 0.7516, 0.0015, 0.3151], ["Ge", 0.5075, 0.7572, 0.3161], ["Ge", 0.7528, 0.5021, 0.3222], ["Ge", 0.125, 0.125, 0.2776], ["Ge", 0.375, 0.375, 0.2776], ["Ge", 0.125, 0.625, 0.2776], ["Ge", 0.375, 0.875, 0.2776], ["Ge", 0.625, 0.125, 0.2776], ["Ge", 0.875, 0.375, 0.2776], ["Ge", 0.625, 0.625, 0.2776], ["Ge", 0.875, 0.875, 0.2776], ["Ge", 0.0, 0.0, 0.238], ["Ge", 0.25, 0.25, 0.238], ["Ge", 0.0, 0.5, 0.238], ["Ge", 0.25, 0.75, 0.238], ["Ge", 0.5, 0.0, 0.238], ["Ge", 0.75, 0.25, 0.238], ["Ge", 0.5, 0.5, 0.238], ["Ge", 0.75, 0.75, 0.238], ["Ge", 0.125, 0.375, 0.1983], ["Ge", 0.375, 0.125, 0.1983], ["Ge", 0.125, 0.875, 0.1983], ["Ge", 0.375, 0.625, 0.1983], ["Ge", 0.625, 0.375, 0.1983], ["Ge", 0.875, 0.125, 0.1983], ["Ge", 0.625, 0.875, 0.1983], ["Ge", 0.875, 0.625, 0.1983], ["Ge", 0.0, 0.25, 0.1586], ["Ge", 0.25, 0.0, 0.1586], ["Ge", 0.0, 0.75, 0.1586], ["Ge", 0.25, 0.5, 0.1586], ["Ge", 0.5, 0.25, 0.1586], ["Ge", 0.75, 0.0, 0.1586], ["Ge", 0.5, 0.75, 0.1586], ["Ge", 0.75, 0.5, 0.1586], ["Ge", 0.125, 0.125, 0.119], ["Ge", 0.375, 0.375, 0.119], ["Ge", 0.125, 0.625, 0.119], ["Ge", 0.375, 0.875, 0.119], ["Ge", 0.625, 0.125, 0.119], ["Ge", 0.875, 0.375, 0.119], ["Ge", 0.625, 0.625, 0.119], ["Ge", 0.875, 0.875, 0.119], ["Ge", 0.9987, 0.0042, 0.0783], ["Ge", 0.2487, 0.2459, 0.0787], ["Ge", 0.0023, 0.4934, 0.0788], ["Ge", 0.2514, 0.7534, 0.0796], ["Ge", 0.4976, 0.0031, 0.0765], ["Ge", 0.7477, 0.2564, 0.078], ["Ge", 0.5055, 0.499, 0.0804], ["Ge", 0.7519, 0.7495, 0.0788], ["Ge", 0.1282, 0.371, 0.0375], ["Ge", 0.3693, 0.1275, 0.0354], ["Ge", 0.1327, 0.8823, 0.0409], ["Ge", 0.3809, 0.6275, 0.0426], ["Ge", 0.622, 0.3793, 0.0369], ["Ge", 0.8846, 0.145, 0.0384], ["Ge", 0.6334, 0.8824, 0.038], ["Ge", 0.8709, 0.6121, 0.0417], ["Ge", 0.0335, 0.2322, 0.99], ["Ge", 0.2337, 0.0092, 0.9932], ["Ge", 0.0086, 0.7382, 0.0099], ["Ge", 0.2942, 0.4682, 0.0072], ["Ge", 0.4467, 0.3049, 0.0024], ["Ge", 0.7461, 0.0312, 0.0018], ["Ge", 0.5417, 0.7151, 0.0052], ["Ge", 0.736, 0.5161, 0.9957], ["B", 0.3303, 0.1811, 0.5906], ["N", 0.5025, 0.8172, 0.4729], ["N", 0.9904, 0.2947, 0.9418], ["Mg", 0.3333, 0.7269, 0.6244], ["B", 0.013, 0.8658, 0.7528], ["B", 0.1256, 0.9335, 0.635], ["B", 0.8295, 0.3153, 0.8623], ["O", 0.3729, 0.2812, 0.4869], ["O", 0.2829, 0.158, 0.8825], ["B", 0.1829, 0.3187, 0.621], ["O", 0.7249, 0.7889, 0.7645], ["B", 0.2812, 0.2869, 0.4587], ["O", 0.5209, 0.2101, 0.6687], ["O", 0.7827, 0.2055, 0.7009], ["B", 0.6047, 0.4259, 0.5557], ["B", 0.8624, 0.5132, 0.8428], ["O", 0.0219, 0.9256, 0.7877], ["O", 0.033, 0.5424, 0.7741], ["N", 0.8661, 0.0736, 0.7793], ["O", 0.3043, 0.9545, 0.6906], ["B", 0.5107, 0.7314, 0.8165], ["O", 0.263, 0.8485, 0.8031], ["B", 0.5764, 0.5611, 0.6872], ["O", 0.2778, 0.2891, 0.6], ["B", 0.2957, 0.866, 0.5135], ["O", 0.6113, 0.523, 0.8646], ["O", 0.0961, 0.3452, 0.7797], ["B", 0.963, 0.0249, 0.7996], ["B", 0.3619, 0.799, 0.8092], ["B", 0.8868, 0.5187, 0.5846], ["N", 0.832, 0.2253, 0.4418], ["O", 0.7343, 0.4127, 0.4511], ["Mg", 0.6267, 0.2996, 0.7023], ["B", 0.8099, 0.326, 0.4647], ["O", 0.3267, 0.2378, 0.4251], ["B", 0.5467, 0.0539, 0.5272], ["O", 0.2148, 0.9054, 0.539], ["B", 0.2334, 0.9057, 0.5767], ["O", 0.4809, 0.8405, 0.8004], ["O", 0.9827, 0.8901, 0.9325], ["O", 0.7885, 0.8202, 0.8256], ["B", 0.6474, 0.9104, 0.6597], ["O", 0.168, 0.6499, 0.6332], ["O", 0.1545, 0.3879, 0.9075], ["B", 0.8014, 0.9344, 0.4443], ["B", 0.689, 0.9272, 0.9014], ["B", 0.5256, 0.2787, 0.9242], ["N", 0.7536, 0.4442, 0.7502], ["B", 0.0651, 0.1544, 0.658], ["N", 0.5675, 0.6742, 0.6966], ["O", 0.256, 0.5304, 0.9635], ["N", 0.0159, 0.7398, 0.7511], ["Mg", 0.1355, 0.8609, 0.8374], ["N", 0.7671, 0.5191, 0.8171], ["B", 0.0686, 0.9282, 0.688], ["O", 0.3233, 0.9406, 0.485], ["N", 0.6323, 0.624, 0.9796], ["O", 0.6309, 0.3637, 0.8015], ["O", 0.009, 0.0685, 0.8331], ["B", 0.9746, 0.6706, 0.7182], ["O", 0.1575, 0.4353, 0.629], ["O", 0.5814, 0.2881, 0.468], ["B", 0.1026, 0.7094, 0.6609], ["B", 0.9273, 0.8545, 0.9005], ["N", 0.0502, 0.7062, 0.8197], ["O", 0.3109, 0.1557, 0.6709], ["Mg", 0.4703, 0.9811, 0.5962], ["N", 0.3271, 0.5512, 0.6051], ["O", 0.5666, 0.9219, 0.6361], ["N", 0.2836, 0.9226, 0.9559], ["O", 0.8079, 0.0274, 0.4682], ["B", 0.116, 0.463, 0.7848], ["O", 0.1387, 0.9433, 0.598], ["B", 0.9796, 0.6985, 0.8507], ["O", 0.6291, 0.1096, 0.4097], ["B", 0.4865, 0.2353, 0.485], ["B", 0.313, 0.0423, 0.869], ["N", 0.625, 0.6844, 0.8182], ["O", 0.3969, 0.0276, 0.845], ["O", 0.9672, 0.1676, 0.6789], ["O", 0.9034, 0.6105, 0.8616], ["O", 0.4506, 0.2845, 0.9539], ["O", 0.1868, 0.1955, 0.4738], ["O", 0.9074, 0.4043, 0.854], ["B", 0.2989, 0.1021, 0.7553], ["O", 0.1329, 0.594, 0.9162], ["O", 0.6922, 0.3963, 0.5359], ["O", 0.9003, 0.8364, 0.9908], ["O", 0.4293, 0.9748, 0.4286], ["N", 0.8757, 0.3609, 0.6624], ["O", 0.2279, 0.5271, 0.8628], ["B", 0.5461, 0.2969, 0.7825], ["B", 0.4436, 0.7312, 0.4963], ["O", 0.3204, 0.7901, 0.4381], ["O", 0.4001, 0.6891, 0.8253], ["N", 0.8063, 0.8787, 0.8931], ["B", 0.6645, 0.5761, 0.8345], ["O", 0.8451, 0.0137, 0.9631], ["B", 0.8205, 0.4083, 0.5286], ["O", 0.0499, 0.6499, 0.6882], ["N", 0.5346, 0.4869, 0.4453], ["O", 0.381, 0.4192, 0.8318], ["N", 0.0059, 0.9394, 0.72], ["O", 0.6468, 0.0711, 0.7967], ["O", 0.9967, 0.1107, 0.4694], ["B", 0.0725, 0.3004, 0.9075], ["N", 0.5023, 0.128, 0.5034], ["N", 0.175, 0.5846, 0.4214], ["B", 0.8804, 0.1208, 0.4603], ["O", 0.8564, 0.3381, 0.4993], ["B", 0.5535, 0.5886, 0.4682], ["O", 0.4558, 0.2435, 0.8058], ["O", 0.0903, 0.6543, 0.9779], ["B", 0.1588, 0.5951, 0.9533], ["B", 0.3995, 0.8844, 0.4536], ["O", 0.334, 0.8696, 0.5938], ["B", 0.6178, 0.7831, 0.46], ["O", 0.13, 0.1188, 0.9763], ["B", 0.2561, 0.0524, 0.6764], ["B", 0.1792, 0.2591, 0.7882], ["B", 0.719, 0.4365, 0.7879], ["N", 0.2127, 0.1746, 0.7621], ["O", 0.2226, 0.4, 0.4552], ["B", 0.425, 0.1731, 0.6546], ["B", 0.618, 0.0932, 0.9418], ["Mg", 0.7203, 0.748, 0.7144], ["N", 0.8593, 0.622, 0.7163], ["N", 0.8166, 0.4391, 0.9608], ["O", 0.7307, 0.8948, 0.6825], ["B", 0.4148, 0.4941, 0.59], ["N", 0.8872, 0.5506, 0.6203], ["O", 0.6345, 0.9012, 0.8675], ["B", 0.2026, 0.2147, 0.8607], ["N", 0.1261, 0.0358, 0.6634], ["N", 0.1004, 0.8383, 0.6595], ["N", 0.2404, 0.261, 0.8253], ["O", 0.3378, 0.4537, 0.4029], ["B", 0.6155, 0.3942, 0.4548], ["B", 0.8123, 0.5302, 0.7341], ["O", 0.9962, 0.7966, 0.8752], ["N", 0.7119, 0.8465, 0.4417], ["B", 0.8819, 0.456, 0.6432], ["N", 0.0771, 0.2204, 0.8762], ["Mg", 0.4818, 0.0221, 0.7998], ["O", 0.3702, 0.7236, 0.6742], ["O", 0.5719, 0.9819, 0.5527], ["O", 0.4754, 0.6144, 0.4963], ["N", 0.8873, 0.479, 0.5502], ["O", 0.6391, 0.9786, 0.9312], ["B", 0.2513, 0.9343, 0.9201], ["B", 0.39, 0.9434, 0.7197], ["B", 0.7535, 0.0733, 0.7896], ["O", 0.311, 0.1194, 0.5602], ["B", 0.4628, 0.7487, 0.6952], ["O", 0.638, 0.1218, 0.9788], ["B", 0.1741, 0.5014, 0.8949], ["O", 0.5834, 0.1747, 0.9168], ["B", 0.3652, 0.3033, 0.8215], ["B", 0.714, 0.7634, 0.7993], ["O", 0.645, 0.6632, 0.4614], ["B", 0.0996, 0.1461, 0.4531], ["O", 0.4684, 0.8525, 0.717], ["B", 0.2151, 0.5382, 0.6228], ["O", 0.4158, 0.1374, 0.6154], ["N", 0.5104, 0.4511, 0.5741], ["B", 0.9828, 0.1638, 0.8564], ["O", 0.106, 0.2346, 0.6337], ["B", 0.0354, 0.6636, 0.7837], ["B", 0.2516, 0.4809, 0.4286], ["O", 0.8676, 0.2005, 0.8598], ["Mg", 0.884, 0.0756, 0.7219], ["O", 0.542, 0.2782, 0.747], ["N", 0.3867, 0.0254, 0.7492], ["B", 0.901, 0.3727, 0.9498], ["N", 0.2352, 0.9466, 0.8835], ["O", 0.7191, 0.3368, 0.8747], ["O", 0.5366, 0.3751, 0.9022], ["O", 0.5924, 0.4561, 0.6785], ["B", 0.9109, 0.9145, 0.9621], ["B", 0.7469, 0.8587, 0.8579], ["O", 0.112, 0.1202, 0.4145], ["B", 0.625, 0.4118, 0.8789], ["Mg", 0.3126, 0.112, 0.5068], ["B", 0.2782, 0.4838, 0.8311], ["B", 0.8684, 0.2546, 0.68], ["N", 0.8882, 0.9129, 0.4145], ["O", 0.3483, 0.7595, 0.5181], ["O", 0.2231, 0.5023, 0.7977]]}, "structure_after_r2scan": {"lattice_angstrom": [[11.361, 0.0, 0.0], [0.0, 11.361, 0.0], [0.0, 0.0, 35.807]], "sites_fractional": [["Ge", 0.9922, 0.9959, 0.3945], ["Ge", 0.2583, 0.2596, 0.3847], ["Ge", 0.0209, 0.5038, 0.4152], ["Ge", 0.2456, 0.7129, 0.4036], ["Ge", 0.504, 0.0118, 0.3931], ["Ge", 0.7259, 0.2094, 0.3993], ["Ge", 0.4746, 0.4821, 0.3936], ["Ge", 0.7792, 0.7849, 0.3967], ["Ge", 0.1011, 0.3818, 0.3576], ["Ge", 0.3807, 0.1238, 0.3504], ["Ge", 0.1299, 0.8623, 0.3619], ["Ge", 0.3763, 0.6301, 0.3548], ["Ge", 0.6273, 0.3665, 0.3601], ["Ge", 0.8714, 0.1241, 0.3548], ["Ge", 0.6265, 0.8732, 0.3557], ["Ge", 0.8958, 0.6198, 0.3644], ["Ge", 0.996, 0.2498, 0.3166], ["Ge", 0.2457, 0.9927, 0.3183], ["Ge", 0.9988, 0.75, 0.3193], ["Ge", 0.2444, 0.4973, 0.3185], ["Ge", 0.5059, 0.2536, 0.3158], ["Ge", 0.7475, 0.9991, 0.3165], ["Ge", 0.5024, 0.752, 0.3165], ["Ge", 0.7551, 0.5045, 0.322], ["Ge", 0.125, 0.125, 0.2776], ["Ge", 0.375, 0.375, 0.2776], ["Ge", 0.125, 0.625, 0.2776], ["Ge", 0.375, 0.875, 0.2776], ["Ge", 0.625, 0.125, 0.2776], ["Ge", 0.875, 0.375, 0.2776], ["Ge", 0.625, 0.625, 0.2776], ["Ge", 0.875, 0.875, 0.2776], ["Ge", 0.0, 0.0, 0.238], ["Ge", 0.25, 0.25, 0.238], ["Ge", 0.0, 0.5, 0.238], ["Ge", 0.25, 0.75, 0.238], ["Ge", 0.5, 0.0, 0.238], ["Ge", 0.75, 0.25, 0.238], ["Ge", 0.5, 0.5, 0.238], ["Ge", 0.75, 0.75, 0.238], ["Ge", 0.125, 0.375, 0.1983], ["Ge", 0.375, 0.125, 0.1983], ["Ge", 0.125, 0.875, 0.1983], ["Ge", 0.375, 0.625, 0.1983], ["Ge", 0.625, 0.375, 0.1983], ["Ge", 0.875, 0.125, 0.1983], ["Ge", 0.625, 0.875, 0.1983], ["Ge", 0.875, 0.625, 0.1983], ["Ge", 0.0, 0.25, 0.1586], ["Ge", 0.25, 0.0, 0.1586], ["Ge", 0.0, 0.75, 0.1586], ["Ge", 0.25, 0.5, 0.1586], ["Ge", 0.5, 0.25, 0.1586], ["Ge", 0.75, 0.0, 0.1586], ["Ge", 0.5, 0.75, 0.1586], ["Ge", 0.75, 0.5, 0.1586], ["Ge", 0.125, 0.125, 0.119], ["Ge", 0.375, 0.375, 0.119], ["Ge", 0.125, 0.625, 0.119], ["Ge", 0.375, 0.875, 0.119], ["Ge", 0.625, 0.125, 0.119], ["Ge", 0.875, 0.375, 0.119], ["Ge", 0.625, 0.625, 0.119], ["Ge", 0.875, 0.875, 0.119], ["Ge", 0.9979, 0.0037, 0.0793], ["Ge", 0.2473, 0.245, 0.0796], ["Ge", 0.0015, 0.4931, 0.0794], ["Ge", 0.251, 0.7527, 0.0801], ["Ge", 0.4992, 0.001, 0.0776], ["Ge", 0.7472, 0.2563, 0.0786], ["Ge", 0.5042, 0.5001, 0.0803], ["Ge", 0.7515, 0.7486, 0.0791], ["Ge", 0.1264, 0.3691, 0.0383], ["Ge", 0.3678, 0.1227, 0.0377], ["Ge", 0.128, 0.8792, 0.0419], ["Ge", 0.3768, 0.6257, 0.0419], ["Ge", 0.6205, 0.3773, 0.0371], ["Ge", 0.882, 0.1414, 0.0395], ["Ge", 0.6318, 0.8795, 0.038], ["Ge", 0.868, 0.6093, 0.0419], ["Ge", 0.0305, 0.2259, 0.9927], ["Ge", 0.2315, 0.0058, 0.9966], ["Ge", 0.006, 0.7351, 0.011], ["Ge", 0.2942, 0.4616, 0.0084], ["Ge", 0.4435, 0.2973, 0.0055], ["Ge", 0.7472, 0.0263, 0.0028], ["Ge", 0.5408, 0.7124, 0.0062], ["Ge", 0.7331, 0.5126, 0.9965], ["B", 0.3042, 0.1677, 0.5969], ["N", 0.4988, 0.8306, 0.4749], ["N", 0.9828, 0.285, 0.9446], ["Mg", 0.3247, 0.7057, 0.6253], ["B", 0.0051, 0.8416, 0.7581], ["B", 0.1208, 0.9194, 0.6408], ["B", 0.8168, 0.2906, 0.8686], ["O", 0.3421, 0.2634, 0.4887], ["O", 0.2646, 0.1302, 0.8883], ["B", 0.1618, 0.3059, 0.6308], ["O", 0.7089, 0.7726, 0.7708], ["B", 0.2482, 0.2625, 0.4611], ["O", 0.502, 0.2003, 0.6708], ["O", 0.7546, 0.1696, 0.7059], ["B", 0.5727, 0.3974, 0.5581], ["B", 0.8554, 0.4891, 0.8506], ["O", 0.0112, 0.8987, 0.7936], ["O", 0.0282, 0.5161, 0.7782], ["N", 0.8521, 0.0427, 0.7836], ["O", 0.2991, 0.9429, 0.6944], ["B", 0.4963, 0.6993, 0.8189], ["O", 0.2505, 0.8202, 0.8064], ["B", 0.5779, 0.5528, 0.6888], ["O", 0.2542, 0.2739, 0.6093], ["B", 0.298, 0.8589, 0.5181], ["O", 0.6011, 0.5008, 0.8706], ["O", 0.087, 0.3187, 0.7856], ["B", 0.9499, 0.999, 0.8042], ["B", 0.3485, 0.7673, 0.8116], ["B", 0.8526, 0.4983, 0.5909], ["N", 0.8024, 0.2309, 0.4449], ["O", 0.6948, 0.4147, 0.4538], ["Mg", 0.6118, 0.281, 0.7028], ["B", 0.7772, 0.3333, 0.4667], ["O", 0.2868, 0.202, 0.4283], ["B", 0.5257, 0.0528, 0.5328], ["O", 0.2187, 0.8955, 0.5446], ["B", 0.2371, 0.8966, 0.5825], ["O", 0.4672, 0.8119, 0.8051], ["O", 0.9819, 0.8867, 0.9325], ["O", 0.7778, 0.7836, 0.8322], ["B", 0.6581, 0.9235, 0.671], ["O", 0.157, 0.6379, 0.6373], ["O", 0.1458, 0.3685, 0.9072], ["B", 0.7878, 0.9299, 0.4445], ["B", 0.6807, 0.9016, 0.9063], ["B", 0.5113, 0.2554, 0.9288], ["N", 0.7522, 0.4319, 0.759], ["B", 0.0452, 0.1342, 0.665], ["N", 0.5724, 0.6682, 0.6961], ["O", 0.2525, 0.5151, 0.9639], ["N", 0.0084, 0.7149, 0.7563], ["Mg", 0.1251, 0.8388, 0.841], ["N", 0.7594, 0.4954, 0.8248], ["B", 0.0573, 0.9086, 0.6934], ["O", 0.3087, 0.9303, 0.4873], ["N", 0.6397, 0.63, 0.9813], ["O", 0.6189, 0.3453, 0.8073], ["O", 0.9961, 0.046, 0.8373], ["B", 0.9677, 0.6516, 0.7226], ["O", 0.1394, 0.4236, 0.6381], ["O", 0.5465, 0.2829, 0.4693], ["B", 0.0921, 0.6953, 0.6649], ["B", 0.9214, 0.8394, 0.9032], ["N", 0.0423, 0.6761, 0.8242], ["O", 0.2946, 0.1467, 0.6787], ["Mg", 0.4724, 0.9699, 0.6063], ["N", 0.3061, 0.5315, 0.608], ["O", 0.586, 0.9361, 0.6451], ["N", 0.2793, 0.9137, 0.9598], ["O", 0.7822, 0.0263, 0.4664], ["B", 0.1077, 0.436, 0.7914], ["O", 0.1421, 0.9313, 0.6043], ["B", 0.9704, 0.6767, 0.8555], ["O", 0.615, 0.1065, 0.4108], ["B", 0.4574, 0.2238, 0.4876], ["B", 0.3029, 0.0202, 0.8731], ["N", 0.611, 0.6551, 0.8217], ["O", 0.3863, 0.0138, 0.8484], ["O", 0.9386, 0.1319, 0.6823], ["O", 0.8997, 0.587, 0.868], ["O", 0.4354, 0.2554, 0.9583], ["O", 0.1551, 0.1863, 0.4796], ["O", 0.8963, 0.3808, 0.8626], ["B", 0.2913, 0.0768, 0.7613], ["O", 0.1088, 0.571, 0.9219], ["O", 0.6626, 0.3765, 0.5379], ["O", 0.8982, 0.8306, 0.9902], ["O", 0.4073, 0.969, 0.4281], ["N", 0.85, 0.332, 0.6731], ["O", 0.229, 0.5216, 0.871], ["B", 0.5358, 0.2825, 0.7862], ["B", 0.4558, 0.7393, 0.4989], ["O", 0.3192, 0.7756, 0.4411], ["O", 0.385, 0.654, 0.8251], ["N", 0.7981, 0.8535, 0.8981], ["B", 0.6531, 0.5521, 0.8402], ["O", 0.8457, 0.0106, 0.9638], ["B", 0.7856, 0.4082, 0.5314], ["O", 0.0384, 0.6349, 0.6919], ["N", 0.4962, 0.4824, 0.4445], ["O", 0.3669, 0.3911, 0.8413], ["N", 0.9955, 0.9154, 0.7257], ["O", 0.6351, 0.0507, 0.8039], ["O", 0.9563, 0.1293, 0.4808], ["B", 0.061, 0.284, 0.9098], ["N", 0.4799, 0.1206, 0.5073], ["N", 0.1796, 0.5706, 0.4204], ["B", 0.8482, 0.1273, 0.4645], ["O", 0.8297, 0.3532, 0.5002], ["B", 0.5242, 0.5964, 0.4592], ["O", 0.4415, 0.2289, 0.8066], ["O", 0.1046, 0.6499, 0.9839], ["B", 0.1529, 0.5812, 0.957], ["B", 0.3875, 0.8819, 0.456], ["O", 0.3372, 0.8582, 0.5994], ["B", 0.5934, 0.7883, 0.4517], ["O", 0.1263, 0.1121, 0.9796], ["B", 0.2432, 0.0407, 0.6827], ["B", 0.1689, 0.2316, 0.7933], ["B", 0.7102, 0.4149, 0.7956], ["N", 0.2004, 0.145, 0.7677], ["O", 0.2033, 0.3828, 0.4534], ["B", 0.403, 0.1612, 0.6594], ["B", 0.6088, 0.0746, 0.9441], ["Mg", 0.715, 0.7385, 0.7205], ["N", 0.85, 0.6064, 0.7214], ["N", 0.8091, 0.4327, 0.9613], ["O", 0.7355, 0.9035, 0.696], ["B", 0.3865, 0.4635, 0.5929], ["N", 0.866, 0.5126, 0.6274], ["O", 0.623, 0.8665, 0.8738], ["B", 0.1886, 0.1893, 0.8655], ["N", 0.115, 0.021, 0.6701], ["N", 0.0895, 0.8236, 0.6642], ["N", 0.232, 0.2306, 0.8299], ["O", 0.3251, 0.4127, 0.3999], ["B", 0.5764, 0.3905, 0.4568], ["B", 0.8066, 0.5141, 0.7399], ["O", 0.9881, 0.7787, 0.8776], ["N", 0.7043, 0.8346, 0.4416], ["B", 0.8593, 0.4218, 0.6512], ["N", 0.0638, 0.1989, 0.8799], ["Mg", 0.4758, 0.9899, 0.8044], ["O", 0.3741, 0.7147, 0.6738], ["O", 0.5546, 0.9869, 0.5596], ["O", 0.4963, 0.6245, 0.4955], ["N", 0.844, 0.4822, 0.5549], ["O", 0.6339, 0.9594, 0.9355], ["B", 0.2497, 0.9142, 0.924], ["B", 0.3856, 0.9279, 0.7226], ["B", 0.7415, 0.0493, 0.7956], ["O", 0.2826, 0.1169, 0.565], ["B", 0.4658, 0.7399, 0.695], ["O", 0.6352, 0.1118, 0.9799], ["B", 0.1629, 0.4859, 0.8999], ["O", 0.5627, 0.1498, 0.9188], ["B", 0.354, 0.2803, 0.8263], ["B", 0.7007, 0.737, 0.8049], ["O", 0.5762, 0.6758, 0.4358], ["B", 0.0606, 0.1357, 0.4619], ["O", 0.4687, 0.8421, 0.718], ["B", 0.1983, 0.5228, 0.6281], ["O", 0.3882, 0.1175, 0.6213], ["N", 0.4768, 0.4112, 0.5767], ["B", 0.9696, 0.1407, 0.8607], ["O", 0.0825, 0.2262, 0.645], ["B", 0.0281, 0.6363, 0.7877], ["B", 0.2414, 0.4598, 0.4277], ["O", 0.8541, 0.1764, 0.8647], ["Mg", 0.8491, 0.0282, 0.7244], ["O", 0.5403, 0.2711, 0.7502], ["N", 0.381, 0.004, 0.7541], ["B", 0.8942, 0.3653, 0.9516], ["N", 0.2336, 0.9183, 0.8868], ["O", 0.7058, 0.3121, 0.8803], ["O", 0.5294, 0.3577, 0.9103], ["O", 0.5912, 0.4452, 0.6832], ["B", 0.9103, 0.911, 0.9622], ["B", 0.7359, 0.8252, 0.8641], ["O", 0.07, 0.0894, 0.4264], ["B", 0.6154, 0.3901, 0.8855], ["Mg", 0.2867, 0.1022, 0.5122], ["B", 0.2709, 0.4649, 0.8399], ["B", 0.8436, 0.2185, 0.6867], ["N", 0.8771, 0.9065, 0.4159], ["O", 0.3642, 0.7598, 0.5232], ["O", 0.2096, 0.4752, 0.8072]]}, "definitions": "The barrier for holes is the channel's valence edge less the insulator's, and that for electrons is the insulator's conduction edge less the channel's. By our own rule, the glass's valence edge passes over one filled level for every 20 anions, which in oxides usually puts it 0.2 to 0.7 eV under the highest, and with nitrogen can put it further. Its conduction edge passes over up to as many empty levels that are spread over fewer than ten atoms.", "notes_on_the_results": {"why_null": "Most of this design's stacks have no gap, so charge can cross their interfaces and pin the line-up. The mean barriers are left null, as are those of each stack with no gap."}, "run_times": ["r²SCAN and HSE06 on the channel's crystal in our DFT code (8 atoms): 44 s on 16 vCPUs (Intel Xeon).", "melt, quench and vibrations of the glass with PET-MAD, 6 runs (138 atoms): 2,849 to 3,872 s each on 4 vCPUs (AMD EPYC).", "r²SCAN relaxation of the glass in our DFT code, 6 runs (138 atoms): 164 to 1,319 s each on 16 vCPUs (AMD EPYC, Intel Xeon).", "levels of the glass in our DFT code, once with HSE06 and twice with dielectric-dependent PBE0, 6 runs (138 atoms): 234 to 450 s each on 16 vCPUs (AMD EPYC).", "melt and quench of the insulator on the channel with PET-MAD, 10 runs (276 atoms): 718 to 1,959 s each on 16 vCPUs (AMD EPYC, Intel Xeon).", "r²SCAN relaxation of the stack in our DFT code, 10 runs (276 atoms): 259 to 540 s each on 16 vCPUs (AMD EPYC, Intel Xeon)."]}